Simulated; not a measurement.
{"series": "P between the atoms in GaAs, at each charge, as a scatterer of heat", "what_changes": "the charge", "about": "These values are gathered from the members' own records, and the series may have further members that aren't given here. A pair of members is compared in the methods that have both. The methods disagree on it if two put it in opposite orders, each by more than any stated margin, and it's otherwise too close to tell if one is within that margin. Signs are counted likewise. A percentage is null where the mean size is within the margin. Agreement between methods doesn't show that they're right.", "quantities": [{"quantity": "the thermal resistivity that 1e20 defects per cm³ add at 300 K, in m K/kW", "methods_and_checks": ["Each value is from VASP's force constants in that method, our T-matrix for one defect, and phono3py's Boltzmann equation, with our own sum over the three lowest branches. HSE06 and PBEsol take part of their force constants from r²SCAN, so the three aren't independent. Scattering by free carriers is left out, and for dopants that give them the measured added resistivity is typically four times r²SCAN's. For other impurities r²SCAN's is typically off by a factor of 1.6, either way. Both missed our pass mark of 1.5. Defects nearly always lower the conductivity, so the tally of signs says little here."], "members": [{"member": "a charge of +1", "r²SCAN": 32.7, "HSE06": 31.3, "PBEsol": 39.9}, {"member": "a charge of −1", "r²SCAN": 28.4, "HSE06": 25.9, "PBEsol": 31.3}], "agreement": {"all methods": {"on_each_member's_sign": {"agree": 2, "disagree": 0}, "on_each_pair's_order": {"agree": 1, "disagree": 0}}, "HSE06 against r²SCAN": {"on_each_member's_sign": {"agree": 2, "disagree": 0}, "on_each_pair's_order": {"agree": 1, "disagree": 0}, "mean_difference": -1.95, "mean_absolute_difference_as_percent_of_the_mean_size": 6.4, "mean_absolute_difference_in_changes_between_members_as_percent_of_their_mean_size": 25.6}, "PBEsol against r²SCAN": {"on_each_member's_sign": {"agree": 2, "disagree": 0}, "on_each_pair's_order": {"agree": 1, "disagree": 0}, "mean_difference": 5.05, "mean_absolute_difference_as_percent_of_the_mean_size": 16.5, "mean_absolute_difference_in_changes_between_members_as_percent_of_their_mean_size": 100.0}}}, {"quantity": "the fall in the conductivity, as a mean over directions, at 300 K with 1e20 defects per cm³, in per cent", "methods_and_checks": ["Each value is from VASP's force constants in that method, our T-matrix for one defect, and phono3py's Boltzmann equation, with our own sum over the three lowest branches. HSE06 and PBEsol take part of their force constants from r²SCAN, so the three aren't independent. Scattering by free carriers is left out, and for dopants that give them the measured added resistivity is typically four times r²SCAN's. For other impurities r²SCAN's is typically off by a factor of 1.6, either way. Both missed our pass mark of 1.5. Defects nearly always lower the conductivity, so the tally of signs says little here."], "members": [{"member": "a charge of +1", "r²SCAN": 58.5, "HSE06": 59.5, "PBEsol": 59.6}, {"member": "a charge of −1", "r²SCAN": 55.0, "HSE06": 54.8, "PBEsol": 53.6}], "agreement": {"margin": 1.0, "all methods": {"on_each_member's_sign": {"agree": 2, "disagree": 0}, "on_each_pair's_order": {"agree": 1, "disagree": 0}}, "HSE06 against r²SCAN": {"on_each_member's_sign": {"agree": 2, "disagree": 0}, "on_each_pair's_order": {"agree": 1, "disagree": 0}, "mean_difference": 0.4, "mean_absolute_difference_as_percent_of_the_mean_size": 1.1, "mean_absolute_difference_in_changes_between_members_as_percent_of_their_mean_size": 34.3}, "PBEsol against r²SCAN": {"on_each_member's_sign": {"agree": 2, "disagree": 0}, "on_each_pair's_order": {"agree": 1, "disagree": 0}, "mean_difference": -0.15, "mean_absolute_difference_as_percent_of_the_mean_size": 2.2, "mean_absolute_difference_in_changes_between_members_as_percent_of_their_mean_size": 71.4}}}]}